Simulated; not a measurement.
{"formula": "Cu2HgSnSeS3", "space_group": "Cm", "property": "point defect", "of": {"defect": "N on S's site", "site": ["S", "2a", 0.8892, 0, 0.7654]}, "method": {"name": "HSE06 supercell at one k-point, with the atoms held where r²SCAN left them after a search in PBEsol, and corrected for its size", "program": "VASP 6.6.1, with our DFT code for the band gap and the permittivities, our DFT code for the step to the valence-band top, and pydefect 0.10.1 for the correction", "known_error": "Only two deep acceptors' levels were checked, which were 0.06 and 0.13 eV deeper than measured; those tests had no host whose gap r²SCAN closes. Any check of this hybrid's levels against measurement, here or in the notes, used r²SCAN's step from the supercell's highest filled level to the valence-band top. None was repeated with the hybrid's own step, which is used here. That step is calculated in our DFT code, and is taken to be the same in VASP."}, "notes": ["Only the nearest neighbours are listed, so longer bonds may be left out.", "The remaining notes are on the crystal's structure and ground state.", "r²SCAN puts Cu's and Ag's filled d levels too high, so such a compound's gap is typically 0.6 to 1.1 eV too narrow, and can close."], "caution": "Some of these results are doubtful; see the notes after them.", "values": {"host_band_gap_eV": 0.62, "stable_charges": [0, -1], "transition_levels": [{"charges": "0/-1", "above_valence_band_eV": null, "below_conduction_band_eV": null}]}, "structure": {"cell": {"a": 7.993, "b": 7.996, "c": 6.811, "beta": 125.59}, "sites": [["Cu", "4b", 0, 0.2354, 0], ["Hg", "2a", 0.4927, 0, 0.4815], ["Sn", "2a", 0.9855, 0, 0.4834], ["Se", "2a", 0.3779, 0, 0.7762], ["S", "2a", 0.8892, 0, 0.7654], ["S", "4b", 0.351, 0.2607, 0.2053]], "relaxed_in": "r²SCAN", "starting_structure": "a calculated one from the Open Quantum Materials Database"}, "ground_state": {"method": "r²SCAN", "program": "our DFT code", "energy_above_hull_meV_per_atom": 26, "magnetic_order": "none"}, "notes_on_the_results": {"notes": ["Charges from +1 to −1 were calculated, in a supercell of 48 atoms whose images lie 10.5 Å apart. There, at one mean-value k-point, away from Γ, VASP relaxed twelve defect structures with PBEsol, and then, with r²SCAN, the best at each charge that the defect held. A relaxation stops, often at its first step in the second functional, once it is predicted to gain under 4 meV more in the first or 8 meV in the second, and that gain is counted. One that runs out of steps may have up to 50 meV left. The size correction (after Kumagai and Oba) uses a static permittivity of 14.2 to 17.0 by axis, from our DFT code's perturbation theory with r²SCAN. That functional gives this crystal next to no gap, so the permittivity is a rough one, from a coarse k-mesh that avoids the points of high symmetry. Of two sites it is on the one that is lowest at a charge of −1, by 0.07 eV in PBEsol. Its other charges were started only there, and on another site its levels may differ.", "VASP then ran HSE06 on two of the defect's structures and on the perfect cell, with the atoms held. Those are the states that were stable in r²SCAN or might become so, and the hybrid hasn't tested any other charge. The valence-band top is the perfect cell's highest level, moved by HSE06's own step from its k-point to the true top, and the gap of 0.6 eV is HSE06's by our DFT code. Spin–orbit coupling is left out, and may narrow that gap by up to a few tenths of an eV. The step from the perfect cell's highest filled level to the valence-band top is 0.20 eV, by two HSE06 runs in our DFT code on r²SCAN's structures: the perfect supercell at its one k-point, and the crystal's own cell on a k-mesh. Having only one k-point shifts that level, usually downwards through the exact exchange, and counting the step from it cancels that error.", "A carrier that is widely spread in r²SCAN isn't shown to be localised in the hybrid. In so small a cell its exchange with itself and the size correction then make its level too deep, so that isn't settled. In our tests such acceptors came out 0.15 to 0.35 eV deeper than measured.", "As the Fermi level rises through the gap, the defect's charge goes from 0 to −1. (0/−1) isn't settled, and came out 0.21 eV above the valence-band top and 0.41 eV below the conduction-band bottom. No positive state was found to be stable in the gap.", "Counting from the valence-band top, the study from r²SCAN's energies, in the same gap, has (0/−1) shallow, about 0.051 eV from the valence-band top by a hydrogen-like model.", "At a charge of −1, it has 2 Cu at 1.96 Å, 1 Sn at 2.05 Å and 1 Hg at 2.21 Å, where S had 2 Cu at 2.29 Å, 1 Sn at 2.45 Å and 1 Hg at 2.58 Å. At a charge of 0, with one unpaired electron and 63% of the atoms' spin on two Cu and one N, it has 2 Cu at 1.96 Å, 1 Sn at 2.06 Å and 1 Hg at 2.21 Å, where S had 2 Cu at 2.29 Å, 1 Sn at 2.45 Å and 1 Hg at 2.58 Å.", "At a charge of −1, HSE06 leaves a force of 0.8 eV/Å, net of any in the perfect cell, on an atom, so that state might gain up to some tenths of an eV by relaxing."]}, "run_times": {"this_property": ["Our DFT code, r²SCAN single point (8 atoms, 60 k-points): 6 s on 4 vCPUs (AMD EPYC).", "Our DFT code, HSE06 single point with band energies, 2 runs (8 atoms, 80 k-points): 1.7 min (bands at 5 k-points) and 2.6 min (bands at 2 k-points) on 16 vCPUs (Intel Xeon).", "Our DFT code, HSE06 single point (8 atoms, 80 k-points): 80 s on 16 vCPUs (Intel Xeon).", "Our DFT code, r²SCAN single point with band energies (8 atoms, 5×5×5 k-mesh, bands at 4 k-points): 12 s on 4 vCPUs (AMD EPYC).", "Our DFT code, r²SCAN DFPT permittivity and Born charges with their ground state (8 atoms, 48 k-points): 3.1 min on 16 vCPUs (Intel Xeon).", "Our DFT code, r²SCAN DFPT Γ-point phonons with their ground state (8 atoms, 48 k-points): 11 min on 16 vCPUs (Intel Xeon).", "pydefect, finite-size charge corrections, 12 runs: 2 to 4 s each on 4 vCPUs, summing to 27 s.", "Our DFT code, HSE06 single point of the perfect supercell for the step to the valence-band top (48 atoms, 1 k-point): 26 s on 16 vCPUs (Intel Xeon).", "Our DFT code, HSE06 single point with band edges for the step to the valence-band top (8 atoms, 125 k-points): 50 s on 16 vCPUs (Intel Xeon).", "Its runs, timed or not, include those on the perfect crystal, and the semilocal search for the defect's structures."]}}